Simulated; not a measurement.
{"material": "amorphous Ta₆₂B₂₆N₆Nb₆", "nominal_atomic_percent": {"B": 26.0, "N": 6.0, "Nb": 6.0, "Ta": 62.0}, "how_its_cells_were_made": "The learned potential PET-MAD-S 1.6 cooled 6 melts of about 100 atoms (starting temperature 4500 K) at 120 K/ps, with its pressure corrected to DFT's, to 45% of their starting temperature, and then to 300 K in a few ps. VASP, in r²SCAN at one k-point, without spin, then relaxed each glass's atoms and volume at 0 K. Springs keep nitrogen atoms from pairing while a cell is hot, so a real melt might lose that nitrogen as gas. So fast a quench leaves more disorder than a real glass has, and the composition may really crystallise or unmix.", "cell": "Number 5 of 6. One cell's values scatter about the glass's.", "atoms_in_the_cell": {"B": 26, "N": 6, "Nb": 6, "Ta": 62}, "structure": {"method": "A learned potential's quench, relaxed in r²SCAN by VASP.", "cubic_cell_side_angstrom": 11.324, "positions_angstrom": {"B": [[9.95, 6.1, 10.13], [6.27, 0.74, 4.08], [5.44, 3.61, 5.91], [2.26, 10.19, 7.34], [5.73, 7.07, 0.73], [5.42, 1.78, 5.47], [0.12, 7.01, 9.5], [0.08, 10.38, 3.58], [2.54, 3.86, 11.01], [1.82, 6.91, 1.36], [7.13, 3.59, 2.78], [3.05, 5.26, 10.1], [5.28, 10.73, 4.67], [1.77, 1.81, 4.57], [3.27, 0.66, 9.9], [3.89, 5.41, 3.35], [5.86, 9.84, 7.86], [0.47, 7.38, 4.9], [6.31, 6.73, 5.21], [4.18, 7.26, 7.53], [6.1, 0.02, 0.36], [0.31, 7.29, 6.89], [3.8, 1.52, 8.42], [11.13, 2.42, 8.66], [9.58, 1.4, 0.14], [1.01, 9.02, 4.28]], "N": [[8.67, 10.3, 5.56], [8.68, 7.87, 6.52], [9.87, 4.52, 2.52], [10.93, 4.48, 6.13], [8.83, 5.03, 7.45], [4.02, 3.01, 8.34]], "Nb": [[8.06, 5.56, 3.54], [7.57, 2.03, 10.36], [6.58, 7.56, 7.64], [8.5, 11.14, 3.57], [5.46, 7.02, 3.11], [0.11, 6.02, 2.72]], "Ta": [[6.53, 4.84, 0.89], [2.22, 3.84, 3.69], [4.78, 3.44, 10.35], [10.75, 1.33, 4.0], [2.03, 3.57, 8.76], [0.73, 5.36, 11.01], [9.98, 3.46, 10.45], [10.44, 9.11, 5.83], [2.31, 8.33, 6.17], [9.89, 6.3, 5.68], [7.71, 7.97, 1.77], [6.94, 11.17, 6.26], [2.05, 7.72, 10.58], [0.29, 3.32, 1.81], [5.18, 3.68, 3.69], [6.03, 2.34, 7.7], [9.95, 0.38, 6.7], [10.82, 5.0, 8.17], [2.51, 7.14, 3.55], [0.46, 2.61, 6.4], [10.65, 11.18, 1.41], [1.55, 0.72, 8.33], [6.23, 1.76, 1.74], [1.34, 11.14, 5.54], [9.25, 5.63, 0.94], [7.8, 8.43, 4.78], [3.88, 0.08, 0.72], [1.51, 10.46, 10.75], [7.73, 4.85, 9.23], [5.1, 8.67, 5.72], [8.96, 2.59, 1.93], [3.33, 9.78, 3.75], [7.63, 2.47, 4.84], [10.27, 0.31, 9.66], [4.75, 4.9, 7.98], [1.63, 0.69, 2.42], [10.09, 3.86, 4.42], [5.92, 9.24, 10.72], [3.87, 8.54, 1.13], [3.93, 1.1, 3.76], [3.61, 5.59, 1.1], [3.42, 2.75, 1.46], [2.14, 6.44, 8.27], [4.12, 11.22, 6.61], [4.26, 5.76, 5.57], [1.43, 5.39, 5.88], [0.44, 9.27, 8.37], [3.32, 2.68, 6.22], [6.0, 10.23, 2.54], [3.67, 9.24, 8.8], [10.15, 8.35, 3.15], [4.9, 6.68, 9.97], [1.07, 1.9, 10.92], [8.15, 9.98, 8.85], [7.79, 7.3, 10.49], [1.15, 9.06, 1.82], [8.85, 2.67, 7.75], [8.21, 10.66, 0.37], [10.41, 8.42, 11.09], [9.51, 7.5, 8.29], [5.58, 0.25, 9.42], [7.26, 4.89, 6.19]]}}, "density": {"method": "The volume that VASP's r²SCAN gave after the learned potential's quench.", "known_error": "Against 31 measured amorphous metals it was 3% high on average, and its root-mean-square error in a change was 9%.", "g_per_cm3": 13.9}, "resistivity": {"method": "Calculated by the Kubo–Greenwood formula, in r²SCAN without spin, by our plane-wave PAW DFT code, at 500 eV on a shifted 3×3×3 mesh. The formula's delta function is broadened to a half-width of 0.1 eV at 1/e of its height. The conductivity is averaged over the axes. The structure is VASP's relaxed one, with no thermal motion, so the temperature enters only by the Fermi function. Spin–orbit coupling, localisation beyond the cell, and a real sample's impurities, voids and surfaces are left out.", "known_error": "It narrowly missed our bar on 93 measured amorphous metals with under 40% of Mn, Fe and Co. It was about 10% low on average, and the root-mean-square error of the logarithm was 26% (32% among films), against 53% for one constant. By a split made afterwards, the 71 that are based on transition metals give 21% against 28%, with 83% of clearly different pairs in the right order, where our bar is 85%. All ten that measure over 300 µΩ cm came out at 0.4 to 0.7 of that. Only one of the 93 held nitrogen, and none was a boride or phosphide of an early transition metal.", "at_300_k_microohm_cm": 198.0, "at_other_broadenings_microohm_cm": {"0.05 eV": 202.0, "0.2 eV": 187.0, "0.4 eV": 176.0}, "notes_on_the_results": {"cautions": ["Among the checked alloys that were calculated at 100 to 200 µΩ cm, one constant did as well as this method (22%), so a small difference from another such alloy may not be real."]}}, "density_of_states": {"method": "Our sums over the same levels, in r²SCAN without spin, by our plane-wave PAW DFT code, each broadened by exp(−x²/s²) with s = 0.15 eV, and counting both spins.", "known_error": "It wasn't checked against measurements. A measured Sommerfeld coefficient is larger than the bare one, by the electrons' coupling to vibrations and spins.", "at_the_fermi_level_per_ev_and_atom": 0.52}, "run_times": ["r²SCAN ground state and Kubo–Greenwood sums in our DFT code (100 atoms): 272 s on 16 vCPUs (AMD EPYC)."]}